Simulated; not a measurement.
{"formula": "LaPd2Sn", "space_group": "P6_3/mmc", "property": "Mössbauer parameters", "of": {"nucleus": "119Sn"}, "method": {"name": "r²SCAN", "program": "dft", "known_error": "In our tests its isomer shifts missed 27 measured ones by 0.12 mm/s on average, and its splittings were typically a quarter off, and too large for tin(II)."}, "notes": ["The parameters are for atoms at rest. Velocities are for the γ ray of 23.87 keV. The splitting has the sign of eQVzz, for the excited level's tabulated quadrupole moment Q of −132 mb (Stone, IAEA, INDC(NDS)-0833, 2021).", "The isomer shift is against CaSnO₃ or SnO₂, from the density at the nucleus by a straight line that is fitted to the measured shifts of 27 sites. How well it ranks similar crystals hasn't been tested.", "Spin–orbit coupling is left out, which can move the gradients at and beside Sn. In our tests it moved some heavy elements' by next to nothing, and Bi's in Bi₂Se₃ by over half."], "caution": "The crystal's structure or ground state is in some doubt; see the notes after the results.", "values": {"sites": {"Sn": {"isomer_shift_mm_per_s": 1.66, "quadrupole_splitting_mm_per_s": -0.84, "Vzz_1e21_V_per_m2": 10.1, "asymmetry": 0, "Vzz_axis": "along c"}}}, "structure": {"cell": {"a": 4.65, "c": 9.502}, "sites": [["La", "2c", "1/3", "2/3", 0.25], ["Pd", "4f", "1/3", "2/3", 0.5712], ["Sn", "2a", 0, 0, 0]], "relaxed_in": "r²SCAN", "starting_structure": "a calculated one from the Alexandria database"}, "ground_state": {"method": "r²SCAN", "program": "dft", "energy_above_hull_meV_per_atom": 28, "magnetic_order": "none"}, "notes_on_the_results": {"notes": ["By Löwdin's projections, Sn's valence shell holds 1.37 s and 2.95 p electrons, of which the p orbital along the axis of Vzz holds 0.94 electrons, and the two across it 1.00 each on average. These counts move charge from anions to cations, so they compare only between sites with like neighbours, and to about 0.03 electron. In our tests an imbalance of under 0.2 electron followed the gradient poorly. In a few test crystals an s electron was worth about +3.6 mm/s of shift, and a p electron −0.4.", "The remaining notes are on the crystal's structure and ground state.", "The crystal lies 28 meV per atom above another structure of this formula, one from Alexandria in space group Pnma."]}, "run_times": {"this_property": ["r²SCAN single point with electric field gradients (8 atoms, 2,700 k-points): 11 s on 16 vCPUs (AMD EPYC).", "r²SCAN single point with electric field gradients (8 atoms, 1,372 k-points): 14 s on 4 vCPUs (AMD EPYC).", "r²SCAN single point (8 atoms, 726 k-points): 13 s on 4 vCPUs (AMD EPYC).", "Together these used 4.7 vCPU-minutes."]}}